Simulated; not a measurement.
{"formula": "K3La2YO6", "space_group": "C2/m", "property": "relaxed structure and formation energy", "method": {"name": "r²SCAN", "program": "dft", "known_error": "On oxides and halides in our tests, it missed measured formation enthalpies by 0.07 eV per atom and volumes by 1% on average. Its competing phases and elements may have used any of our builds. Put on one zero, their energies agreed within 0.13 meV per atom in nine of ten, but about one magnetic run in fifty ended in another state."}, "notes": ["A learned potential took the relaxation's first steps, and DFT finished it. No distortion of lower symmetry was looked for, except any that an order of spins or orbitals brings, so the crystal may be unstable against one.", "The hull is built from a list of measured and predicted phases of these elements, in the same method. Most of those were relaxed by a learned potential and then loosely by DFT, which in a few left the potential's cell as it was.", "In our tests the cohesive energies of 22 transition metals missed by 0.4 eV per atom on average, and a compound carries its elements' errors in proportion.", "A label such as K1 counts that element's sites, in the structure's order.", "Our list of phases has no other structure of this formula, so none was compared.", "The gap in r²SCAN is typically 20 to 30% too narrow, by our tests."], "values": {"formation_energy_eV_per_atom": -2.906, "energy_above_hull_meV_per_atom": 9, "cohesive_energy_eV_per_atom": 5.54, "band_gap_eV": 4.22, "gap_is_direct": false, "least_direct_gap_eV": 4.3, "density_g_per_cm3": 4.53, "volume_Å3_per_atom": 17.71, "magnetic_order": "none", "dimensions_of_bonding": 3, "is_polar": false, "nearest_neighbours_Å": {"Y–O": 2.32, "La–O": 2.45, "K–O": 2.79}, "neighbours": {"K1": "6 O (4 at 2.81 and 2 at 2.91 Å) [KO₆ octahedron, angles 76 to 104°]", "K2": "6 O (2 at 2.79, 2 at 2.81 and 2 at 2.94 Å) [KO₆ octahedron, angles 76 to 102°]", "La": "6 O at 2.45 Å [LaO₆ octahedron, angles 78 to 99°]", "Y": "6 O (2 at 2.32 and 4 at 2.33 Å) [YO₆ octahedron, angles 84 to 96°]", "O1": "1 Y at 2.32 Å, 2 La at 2.45 Å and 3 K (2 at 2.79 and 1 at 2.91 Å)", "O2": "1 Y at 2.33 Å, 2 La at 2.45 Å and 3 K (2 at 2.81 and 1 at 2.94 Å)"}, "shortest_distances_of_other_pairs_Å": {"K–K": 3.56, "La–La": 3.63, "La–Y": 3.63, "K–Y": 3.73, "K–La": 3.75}, "lowest_mixture_of_other_formulas": [{"formula": "KLaO2", "space_group": "R-3m", "share_of_atoms": 0.667, "formation_energy_eV_per_atom": -2.865, "structure_is_from": "the Materials Project"}, {"formula": "KYO2", "space_group": "R-3m", "share_of_atoms": 0.333, "formation_energy_eV_per_atom": -3.015, "structure_is_from": "the Materials Project"}], "energy_above_that_mixture_meV_per_atom": 9}, "structure": {"cell": {"a": 6.284, "b": 10.889, "c": 6.556, "beta": 108.62}, "sites": [["K", "2a", 0, 0, 0], ["K", "4g", 0, 0.3367, 0], ["La", "4h", 0, 0.1668, 0.5], ["Y", "2d", 0, 0.5, 0.5], ["O", "4i", 0.2451, 0, 0.6902], ["O", "8j", 0.2226, 0.3409, 0.6911]], "relaxed_in": "r²SCAN", "before_relaxation": {"source": "a calculated one from the Alexandria database", "space_group": "C2/m", "cell": {"a": 6.316, "b": 10.945, "c": 6.631, "beta": 108.48}, "sites": [["K", "2a", 0, 0, 0], ["K", "4g", 0, 0.3366, 0], ["La", "4h", 0, 0.1668, 0.5], ["Y", "2d", 0, 0.5, 0.5], ["O", "4i", 0.2426, 0, 0.6887], ["O", "8j", 0.2232, 0.3399, 0.6895]]}}, "notes_on_the_results": {"notes": ["Through its 6 O, La shares edges with 3 La and 3 Y. Through its 6 O, Y shares edges with 6 La. That count leaves out K.", "The formation energy is relative to bcc K, double hcp La, hcp Y (ferromagnetic in r²SCAN, unlike the real metal; the moments lower that metal by about 40 meV per Y atom) and O₂ molecules.", "No moments survive from a start with parallel spins.", "The band gap is indirect, from a point near k = (0.06, 0, 0.25) to the zone-boundary point k = (0, 1, 0). The least direct gap lies at the zone-boundary point k = (0, 1, 0). Here k is in the reciprocal axes of the conventional cell."]}, "run_times": {"relaxation_and_ground_state": ["The learned potential PET-MAD, first guess at the structure, which DFT may not use (12 atoms): 18 s on 4 vCPUs (AMD EPYC).", "r²SCAN single point, 2 runs (12 atoms): 9 s (45 k-points, spin-polarised) and 9 s (192 k-points) on 4 vCPUs (AMD EPYC).", "r²SCAN relaxation (12 atoms, 45 k-points, 4 steps): 17 s on 4 vCPUs (Intel Xeon).", "r²SCAN single point with band energies (12 atoms, 45 k-points, bands at 118 k-points): 7 s on 16 vCPUs (AMD EPYC).", "r²SCAN single point with band energies, 2 runs (12 atoms, 45 k-points): 4 s (bands at 10 k-points) and 5 s (bands at 34 k-points) on 4 vCPUs (AMD EPYC).", "Together these used 6.0 vCPU-minutes."]}}